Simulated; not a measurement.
{"formula": "LaAg2SnSe4", "space_group": "P2/m", "property": "orbital make-up of the electronic states", "method": {"name": "r²SCAN+rVV10, with Löwdin's projections of the states", "program": "our DFT code", "known_error": "In our tests on 61 crystals, our DFT code and VASP agreed within 0.05 eV on a centre and 1 point on a share nine times in ten, but another choice of orbitals often changes a share by 10 to 60% of itself, and typically moves a centre by 0.1 eV, or by 0.3 for an early metal's d and 0.7 for a metal's p."}, "notes": ["Our DFT code projects the states on free atoms' orbitals, made orthogonal by Löwdin's method, and our own script averages over energy, so counts and shares are approximate.", "A shell's centre is the mean energy of the middle 80% of its filled states, over all its element's atoms, and its marks are the means around their 10% and 90% points. Its count includes its share of the bonds, so a formally empty shell has one too.", "Energies are from the Fermi level, and states are counted down to −12 eV, or −17 for La 5d, Sn 5s, Sn 5p and Se 4p. A shell may have gaps between its marks, so its centre is a mean and needn't be a level. Weight in a distant band can pull a mark far out, and the centre too.", "Densities of states are of both spins, and are converged to about 5%, except beside narrow peaks and in dips. Those at the Fermi level are averaged over about 0.1 eV, so beside a steep edge they take in its tail.", "The rest of the states lies in shells that aren't named, such as most elements' outer s, or in no orbital, as between the atoms. Most metals' empty p shells aren't projected on, so their neighbours' counts and shares take in part of that weight.", "The d shell of La is wide enough to take in part of the neighbours' states, so its weight in the filled states and at the Fermi level can be too high.", "The f shell of La is empty in the free atom, so its count is mixed in from other states, and its weight in the filled states and at the Fermi level depends much on the projection.", "These states are calculated without spin–orbit coupling, which would split Se 4p and Sn 5p."], "structure": {"cell": {"a": 6.816, "b": 4.203, "c": 7.297, "beta": 111.37}, "sites": [["Ag", "1a", 0, 0, 0], ["Ag", "1f", 0, 0.5, 0.5], ["La", "1e", 0.5, 0.5, 0], ["Sn", "1g", 0.5, 0, 0.5], ["Se", "2m", 0.2418, 0, 0.7337], ["Se", "2n", 0.2381, 0.5, 0.2537]], "relaxed_in": "r²SCAN+rVV10", "starting_structure": "a calculated one from the Alexandria database"}, "values": {"filled_shells": {"Ag 4d": {"electrons_per_atom": 9.8, "centre_eV": -3.65, "lower_mark_eV": -4.5, "upper_mark_eV": -2.0}, "La 5d": {"electrons_per_atom": 1.8, "centre_eV": null, "lower_mark_eV": null, "upper_mark_eV": -0.9}, "La 4f": {"electrons_per_atom": 0.2, "centre_eV": -1.56, "lower_mark_eV": -3.7, "upper_mark_eV": -0.4}, "Sn 5s": {"electrons_per_atom": 1.7, "centre_eV": -6.35, "lower_mark_eV": -9.9, "upper_mark_eV": -1.0}, "Sn 5p": {"electrons_per_atom": 1.8, "centre_eV": null, "lower_mark_eV": null, "upper_mark_eV": -1.5}, "Se 4p": {"electrons_per_atom": 4.7, "centre_eV": -2.82, "lower_mark_eV": -5.1, "upper_mark_eV": -0.8}}, "states_at_the_fermi_level_per_eV_per_atom": 0.18, "mean_states_per_eV_per_atom_in_ranges_from_the_fermi_level": {"−1.5 to 0 eV": 0.58, "−0.3 to 0 eV": 0.21, "0 to 0.3 eV": 0.19, "0 to 1.5 eV": 0.085}, "shares_at_the_fermi_level_percent": {"Se 4p": 51, "Sn 5s": 21, "La 5d": 8, "Ag 4d": 8, "Sn 5p": 4, "La 4f": 2, "the rest": 7}, "states_at_the_fermi_level_per_eV_per_atom_of_its_element": {"Ag 4d": 0.056, "La 5d": 0.12, "La 4f": 0.023, "Sn 5s": 0.31, "Sn 5p": 0.053, "Se 4p": 0.19}}, "ground_state": {"method": "r²SCAN+rVV10", "program": "our DFT code", "energy_above_hull_meV_per_atom": 87, "magnetic_order": "none"}, "notes_on_the_results": {"notes": ["Part of La 5d lies far down, among the s bands, which pull its lower mark down to −12.2 eV, and can pull its centre too, which comes out at −3.79 eV, so neither is given as a value.", "Part of Sn 5p lies far down, among the s bands, which pull its lower mark down to −13.0 eV, and can pull its centre too, which comes out at −4.77 eV, so neither is given as a value.", "Within 1.5 eV of the Fermi level the density of states, per eV and atom and averaged over about 0.1 eV, is highest (0.87) at −0.70 eV. Unaveraged, it is under 0.002, as in a gap or a very light band, from about +0.87 to +1.32 eV."]}, "run_times": {"this_property": ["Our DFT code, r²SCAN+rVV10 single point with density of states (8 atoms, 324 k-points, 1,760-point k-mesh for the density of states): 36 s on 16 vCPUs (AMD EPYC)."]}}